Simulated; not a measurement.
{"formula": "AgCu2PdF8", "space_group": "C2/m", "property": "a calculation that gave no result", "of": {"calculation": "the phonons' Boltzmann equation", "settings": {"functional": "r2SCAN", "temperature": 300, "grain": 100}}, "method": {"name": "the phonons' Boltzmann equation, for the crystal as relaxed in r²SCAN", "program": "dft"}, "notes": ["The remaining notes are on the crystal's structure and ground state.", "Without a U, r²SCAN can turn an insulating oxide or halide with moments into a metal.", "r²SCAN can give a metal moments that are too large, or that the real one lacks, and can choose the wrong order."], "caution": "The crystal's structure or ground state is in some doubt; see the notes after the results.", "structure": {"cell": {"a": 6.833, "b": 6.727, "c": 6.734, "beta": 95.79}, "sites": [["Ag", "2a", 0, 0, 0], ["Cu", "4i", 0.5032, 0, 0.747], ["Pd", "2c", 0, 0, 0.5], ["F", "4i", 0.3084, 0, 0.5191], ["F", "4i", 0.3158, 0, 0.0148], ["F", "8j", 0.0076, 0.2191, 0.7323]], "relaxed_in": "r²SCAN", "starting_structure": "a calculated one from the Alexandria database"}, "ground_state": {"method": "r²SCAN", "program": "dft", "energy_above_hull_meV_per_atom": 40, "magnetic_order": "ferrimagnetic", "kind_of_order_is_decided_in_this_method": false}, "notes_on_the_results": {"notes": ["The conductivity isn't settled, since in 8 of the 59 pairs of displaced supercells the electrons settled with other magnetic moments than the crystal's at rest. The supercells have other k-points and another smearing than the ground state, which can change a metal's moments too.", "The remaining notes are on the crystal's structure and ground state.", "The magnetic order is undecided, since the runs disagree on how the lowest states rank.", "The ground state's Fermi level lies about 0.4 eV below a gap of about 0.6 eV, with 1 hole between them for every 12 atoms."]}, "run_times": {"this_calculation": ["Drawing of randomly displaced supercells: 2 s on 4 vCPUs (AMD EPYC).", "r²SCAN single point, 122 runs (spin-polarised): from 31 s (36 atoms, 45 k-points) to 3.2 min (60 atoms, 4×4×4 k-mesh) on 16 vCPUs, summing to 2.3 h.", "Together these used 37 vCPU-hours."]}}